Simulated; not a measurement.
{"formula": "Y2ZnS4", "space_group": "Pnma", "property": "point defect", "of": {"defect": "Zr on Y's site", "site": ["Y", "4a", 0, 0, 0]}, "method": {"name": "HSE06 supercell at one k-point, with the atoms held where r²SCAN left them after a search in PBEsol, and corrected for its size", "program": "VASP 6.6.1, with our DFT code for the band gap and the permittivities, and pydefect 0.10.1 for the correction", "known_error": "Twenty donors' levels were 0.13 eV from measured ones on average, but the eight deeper than 0.1 eV were 0.3 off and the worst 1.2."}, "notes": ["VASP then ran HSE06 on four of the defect's structures and on the perfect cell, with the atoms held. Those are the states that were stable in r²SCAN or might become so, with any other spin that lay lowest in PBEsol but that neither of the two could hold, and the hybrid hasn't tested any other charge. The valence-band top is the perfect cell's highest level, moved by r²SCAN's step from its k-point to the true top, and the gap of 3.4 eV is HSE06's by our DFT code.", "Where Zr has a partly filled d or f shell, its levels are less sure, since its structures and spins come from semilocal functionals, and a hybrid too can misplace such a shell.", "Each charge's spin was chosen at a k-point that splits degenerate levels, and in PBEsol unless another came close there, so a higher one may be the true one. Only the nearest neighbours are listed, so longer bonds may be left out.", "The remaining notes are on the crystal's structure and ground state.", "The gap in r²SCAN is typically 20 to 30% too narrow, by our tests."], "caution": "Some of these results are doubtful; see the notes after them.", "structure": {"cell": {"a": 13.518, "b": 7.892, "c": 6.306}, "sites": [["Y", "4a", 0, 0, 0], ["Y", "4c", 0.2336, 0.25, 0.4947], ["Zn", "4c", 0.4081, 0.25, 0.912], ["S", "4c", 0.0687, 0.25, 0.7414], ["S", "4c", 0.4096, 0.25, 0.2738], ["S", "8d", 0.1679, 0.5158, 0.2463]], "relaxed_in": "r²SCAN", "starting_structure": "a calculated one from the Materials Project"}, "values": {"host_band_gap_eV": 3.38, "stable_charges": [1, 0, -1], "transition_levels": [{"charges": "+1/0", "above_valence_band_eV": 2.42, "below_conduction_band_eV": 0.96}, {"charges": "0/-1", "above_valence_band_eV": 3.28, "below_conduction_band_eV": 0.1}]}, "ground_state": {"method": "r²SCAN", "program": "our DFT code", "energy_above_hull_meV_per_atom": 17, "magnetic_order": "none"}, "notes_on_the_results": {"notes": ["Charges from +1 to −3 were calculated, in a supercell of 56 atoms whose images lie 10.1 Å apart. There, at one mean-value k-point, away from Γ, VASP relaxed 19 defect structures with PBEsol, and then, with r²SCAN, the best at each charge that the defect held. A relaxation stops, often at its first step in the second functional, once it is predicted to gain under 4 meV more in the first or 8 meV in the second, and that gain is counted. One that runs out of steps may have up to 50 meV left. The size correction (after Kumagai and Oba) uses a static permittivity of 11.8 to 14.0 by axis. Of two sites it is on the one that is lowest at a charge of +1, by 0.34 eV in PBEsol. Its other charges were started only there, and on another site its levels may differ.", "As the Fermi level rises through the gap, the defect's charge goes from +1 to 0, then −1. (+1/0) lies 2.42 eV above the valence-band top and 0.96 eV below the conduction-band bottom. (0/−1) lies 3.28 eV above the valence-band top and 0.10 eV below the conduction-band bottom.", "Counting from the valence-band top, the study from r²SCAN's energies, in the same gap, has (+1/0) at 2.44 eV; (0/−1) at 3.18 eV.", "At a charge of +1, it has 6 S at 2.58 to 2.61 Å, where Y had 6 S at 2.72 to 2.75 Å. At a charge of 0, with one unpaired electron and 81% of the atoms' spin on one Zr, it has 6 S at 2.65 Å, where Y had 6 S at 2.72 to 2.75 Å. At a charge of −1, with two unpaired electrons and 71% of the atoms' spin on one Zr, it has 6 S at 2.68 to 2.71 Å, where Y had 6 S at 2.72 to 2.75 Å.", "The level (0/−1) lies so near the conduction-band bottom that the charge −1 may not be stable. HSE06 often makes so wide a gap too narrow, by a few tenths of an eV or, in the widest, by over 2 eV, so levels may lie further from one edge or both than is given, and one just inside the true gap may be missed.", "The remaining notes are on the crystal's structure and ground state.", "Learned potentials relaxed some other structures of this formula and put them higher, and DFT didn't calculate them, so one may still be lower."]}, "run_times": {"this_property": ["Our DFT code, r²SCAN single point (28 atoms, 18 k-points): 12 s on 4 vCPUs (AMD EPYC 9R45).", "Our DFT code, HSE06 single point (28 atoms, 18 k-points): 1.9 min on 32 vCPUs (AMD EPYC).", "Our DFT code, r²SCAN single point with band energies (28 atoms, 32 k-points, bands at 4 k-points): 35 s on 4 vCPUs (Intel Xeon 6975P-C).", "Our DFT code, r²SCAN DFPT Γ-point phonons, permittivity and Born charges with their ground state (28 atoms, 24 k-points, further k-points of its own for the field's response): 6.5 min on 16 vCPUs (AMD EPYC).", "pydefect, finite-size charge corrections, 24 runs: 2 to 3 s each on 4 vCPUs, summing to 51 s.", "Its runs, timed or not, include those on the perfect crystal, and the semilocal search for the defect's structures."]}}